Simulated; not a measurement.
{"formula": "Cs3CuF6", "space_group": "C2/m", "property": "electric field gradients and quadrupole couplings", "method": {"name": "r²SCAN", "program": "dft", "known_error": "In our tests on 74 crystals, none a known magnet or with a U, 83 quadrupole couplings lay typically 10% from the measured ones, but small ones can be far off, and in four salts with nearly degenerate d orbitals Fe's Mössbauer splittings were mostly 1.6 to 3 times too large."}, "notes": ["The gradients are for atoms at rest. Vzz is the tensor's principal value of largest size. A coupling is the size of eQVzz/h, for the isotope's tabulated quadrupole moment Q (Stone, IAEA, INDC(NDS)-0833, 2021). A site's number counts its element's sites in the structure's order.", "The gradients are those of the magnetic state, whose order, uneven filling of the orbitals or slight distortion can give a site a gradient or an asymmetry that the structure's symmetry forbids. Where it makes a site's atoms differ, the largest is given. An NQR line leaves out the hyperfine field of that order, which would split it.", "The remaining notes are on the crystal's structure and ground state.", "r²SCAN can choose the wrong magnetic order, or give one to a crystal that really has none."], "caution": "The crystal's structure or ground state is in some doubt; see the notes after the results.", "values": {"sites": {"Cs1": {"Vzz_1e21_V_per_m2": -2.46, "asymmetry": 0.59, "isotope": "133Cs", "quadrupole_coupling_size_MHz": 0.204, "highest_NQR_line_MHz": 0.042}, "Cs2": {"Vzz_1e21_V_per_m2": 1.19, "asymmetry": 0.26, "isotope": "133Cs", "quadrupole_coupling_size_MHz": 0.099, "highest_NQR_line_MHz": 0.021}, "Cu": {"Vzz_1e21_V_per_m2": 0.036, "asymmetry": 0.65, "Vzz_axis": "at 40° to its shortest bond (to F)", "isotope": "63Cu", "quadrupole_coupling_size_MHz": 0.191, "highest_NQR_line_MHz": 0.102}, "F1": {"Vzz_1e21_V_per_m2": 11.7, "asymmetry": 0.03}, "F2": {"Vzz_1e21_V_per_m2": 11.6, "asymmetry": 0.01}}}, "structure": {"cell": {"a": 11.374, "b": 6.51, "c": 6.72, "beta": 124.85}, "sites": [["Cs", "2a", 0, 0, 0], ["Cs", "4i", 0.2451, 0, 0.7422], ["Cu", "2d", 0, 0.5, 0.5], ["F", "4i", 0.3003, 0, 0.2522], ["F", "8j", 0.0276, 0.2937, 0.3304]], "relaxed_in": "r²SCAN", "starting_structure": "a calculated one from the Alexandria database"}, "ground_state": {"method": "r²SCAN", "program": "dft", "energy_above_hull_meV_per_atom": 0, "magnetic_order": "antiferromagnetic"}, "notes_on_the_results": {"notes": ["By Löwdin's projections, Cu's d orbitals hold 8.79 electrons, and dxy + dx²−y² − (dxz + dyz)/2 − dz² is 0.00, with z along the axis of Vzz. These counts move charge from anions to cations, so they compare only between sites with like neighbours, and to about 0.03 electron. A positive imbalance makes Vzz more positive, but uneven p orbitals, which aren't counted, often outweigh it.", "The remaining notes are on the crystal's structure and ground state.", "The crystal's relaxation began in space group P-1 with 10 atoms in the primitive cell, and ended within 0.03 Å of the higher symmetry of space group C2/m.", "Without a U, the gap in r²SCAN of a compound with moments on an open d shell can be several times too narrow."]}, "run_times": {"this_property": ["r²SCAN single point with electric field gradients (20 atoms, 108 k-points, spin-polarised): 36 s on 16 vCPUs (AMD EPYC).", "r²SCAN single point (20 atoms, 108 k-points, spin-polarised): 41 s on 16 vCPUs (Intel Xeon).", "Together these used 21 vCPU-minutes."]}}